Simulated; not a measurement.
{"formula": "Sr2MnMoO6", "space_group": "C2/c", "property": "effective masses", "method": {"name": "r²SCAN+U without spin–orbit coupling or phonons, as the bare bands' conductivity masses, averaged over each edge's carriers at 300 K", "program": "The DFT code and BoltzTraP2 26.3.1", "known_error": "We have no test on magnets, whose masses depend strongly on the functional and the U."}, "notes": ["A carrier's mass is the harmonic mean over directions.", "The distance to the next band is the least at one k-point, among the states within 0.1 eV of the edge.", "The moments are held in their order, which a real crystal may have lost at 300 K. Another order, even of nearly the same energy, can halve or double a heavy mass.", "Values are capped at 50 mₑ. A heavier mass is only rough, and the interpolation's noise can make it far too light.", "These masses can depend strongly on the U, and with the same U two codes differed by a quarter in one of our tests. Real carriers in such a crystal may hop as small polarons, which are left out.", "The remaining notes are on the crystal's structure and ground state.", "In our tests on oxides of divalent Mn or Ni, the gap in r²SCAN with a U was mostly too narrow, by up to 1.8 eV.", "r²SCAN+U can choose the wrong magnetic order, or give one to a crystal that really has none."], "caution": "Some of these results are doubtful; see the notes after them.", "values": {"electron_mass_mₑ": 1.2, "electron_masses_by_direction_mₑ": {"along b": 0.82, "along c": 0.83, "along a": "over 50"}, "electron_density_of_states_mass_mₑ": 2.1, "effective_density_of_conduction_states_at_300_K_per_cm3": 7.5e+19, "distance_to_the_next_conduction_band_of_its_spin_eV": 0.11, "hole_mass_mₑ": 0.87, "hole_masses_by_direction_mₑ": {"at 13° from c": 0.76, "at 13° from the normal to the bc plane": 0.77, "along b": 1.2}, "hole_density_of_states_mass_mₑ": 4.2, "effective_density_of_valence_states_at_300_K_per_cm3": 2.2e+20, "distance_to_the_next_valence_band_of_its_spin_eV": 0.0}, "structure": {"cell": {"a": 7.953, "b": 8.069, "c": 7.992, "beta": 90.12}, "sites": [["Sr", "4e", 0, 0.0097, 0.25], ["Sr", "4e", 0, 0.5083, 0.25], ["Mn", "4c", 0.25, 0.25, 0], ["Mo", "4d", 0.25, 0.25, 0.5], ["O", "8f", 0.0141, 0.2224, 0.5423], ["O", "8f", 0.2068, 0.2482, 0.2637], ["O", "8f", 0.2208, 0.4863, 0.5019]], "relaxed_in": "r²SCAN+U (U = 1.7 eV on Mn and 2.7 eV on Mo)", "starting_structure": "a calculated one from the Materials Project"}, "ground_state": {"method": "r²SCAN+U", "program": "dft", "energy_above_hull_meV_per_atom": 0, "magnetic_order": "antiferromagnetic"}, "notes_on_the_results": {"notes": ["Electrons: 0.82 mₑ along b, 0.83 along c and 55 along a, with a harmonic mean of 1.23. Their density-of-states mass, with all bands and valleys, is 2.08 mₑ. At the edge's own wavevector, the next band of its spin lies 0.18 eV higher. Among the states within 0.1 eV of the edge, that vertical distance falls to about 0.11 eV.", "Two bands of one spin meet at the valence top, to within 5 meV.", "The gap of these bands, 0.82 eV, is well under HSE06's, 1.56, but HSE06 can overstate the gaps of such compounds, so either may be the nearer.", "The magnetic cell is twice as large as the crystal's primitive cell. That folds the bands, so the next band can be the same one, brought from another wavevector.", "The remaining notes are on the crystal's structure and ground state.", "The crystal's relaxation began in space group P4_2/n with 40 atoms in the primitive cell, and didn't keep that symmetry."]}, "run_times": {"this_property": ["r²SCAN+U single point with band energies, 6 runs (40 atoms, 128 k-points, spin-polarised): from 2.4 min (bands at 56 k-points) to 5.4 min (bands at 304 k-points) on 16 vCPUs, summing to 21 min.", "BoltzTraP2, band interpolation and Boltzmann transport (40 atoms, 20 bands, 744 irreducible k-points): 32 s on 4 vCPUs (Intel Xeon).", "Together these used 5.7 vCPU-hours."]}}